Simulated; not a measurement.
{"formula": "CdGaPS", "space_group": "R3m", "property": "point defect", "of": {"defect": "Mg on Ga's site"}, "method": {"name": "r²SCAN supercell at one k-point, searched from several starting structures in PBEsol, corrected for its size, and set against HSE06's band edges", "program": "VASP 6.6.1, with our DFT code for the band edges and the permittivity, and pydefect 0.10.1 for the correction", "known_error": "Twenty-four acceptors' levels were 0.26 eV from measured ones on average, and mostly too deep; formation energies were 0.5 eV off for Schottky and Frenkel pairs, nearly all in halides, and a like calculation of neutral oxygen vacancies was 0.8 eV off."}, "notes": ["Charges from +1 to −1 were calculated, in a supercell of 48 atoms whose images lie 10.6 Å apart. There, at one mean-value k-point, away from Γ, VASP relaxed ten defect structures with PBEsol, and then, with r²SCAN, the best at each charge that the defect held. A relaxation stops, often at its first step in the second functional, once it is predicted to gain under 4 meV more in the first or 8 meV in the second, and that gain is counted. One that runs out of steps may have up to 50 meV left. The size correction (after Kumagai and Oba) uses a static permittivity of 10.5 to 10.6 by axis.", "Only the nearest neighbours are listed, so longer bonds may be left out.", "The remaining notes are on the crystal's structure and ground state.", "The gap in r²SCAN is typically 20 to 30% too narrow, by our tests."], "caution": "Some of these results are doubtful; see the notes after them.", "values": {"host_band_gap_eV": 2.13, "stable_charges": [0, -1], "transition_levels": [{"charges": "0/-1", "above_valence_band_eV": 0.06, "below_conduction_band_eV": 2.07, "kind": "shallow acceptor"}], "formation_energy_with_fermi_level_at_valence_band_top_eV": {"0": 1.98, "-1": 2.04}, "formation_energy_with_fermi_level_in_mid_gap_eV": 0.97, "growth_for_these_energies": {"favours_the_defect": "most", "chemical_potentials_from_elements_at_0_K_eV": {"Mg": -1.81, "Ga": -0.78}, "in_equilibrium_with": ["the phases into which the crystal would decompose, in its place", "solid CdS from the Materials Project", "solid GaP from the Materials Project", "solid CdP₂ from the Materials Project", "solid Cd₃P₂ from the Materials Project", "solid MgS from the Materials Project"]}}, "structure": {"cell": {"a": 3.949, "c": 19.997}, "sites": [["Cd", "3a", 0, 0, 0], ["Ga", "3a", 0, 0, 0.4949], ["P", "3a", 0, 0, 0.1261], ["S", "3a", 0, 0, 0.6112]], "relaxed_in": "r²SCAN", "starting_structure": "a calculated one, made by putting other elements into a structure from the Materials Project or the Crystallography Open Database and relaxing it with the learned potential PET-OMat"}, "ground_state": {"method": "r²SCAN", "program": "our DFT code", "energy_above_hull_meV_per_atom": 39, "magnetic_order": "none"}, "notes_on_the_results": {"notes": ["Aligned by the mean electrostatic potential, HSE06's valence-band top lies 0.29 eV below r²SCAN's, and its conduction-band bottom 0.17 eV above r²SCAN's, whose gap is 1.67 eV with the supercell's settings. Unless it is said below, a deep level stays put while those edges move, so its depth changes by that edge's shift.", "The level (0/−1) is shallow: no deeper state of its hole was found by a search that began in PBEsol, and a hydrogen-like model with a calculated band mass of 0.49 free-electron masses binds it by roughly 0.061 eV.", "At a charge of −1, it has 1 S at 2.38 Å and 3 P at 2.49 Å, where Ga had 1 S at 2.33 Å and 3 P at 2.39 Å.", "These energies put the crystal 39 meV per atom above its competing phases of other formulas, so it is taken as level with them, which narrows the chemical potentials' range or fixes them.", "With the Fermi level at the valence-band top, the formation energy is 3.08 eV at a charge of +1. By these runs that charge is never stable, and in a larger cell the defect may not keep it.", "With the Fermi level less than 0.09 eV below the conduction-band bottom its energy is below zero, so it would form until it had pushed the Fermi level back."]}, "run_times": {"this_property": ["Our DFT code, r²SCAN single point (4 atoms, 108 k-points): 5 s on 4 vCPUs (AMD EPYC).", "Our DFT code, HSE06 single point (4 atoms, 108 k-points): 11 s on 16 vCPUs (AMD EPYC).", "Our DFT code, r²SCAN single point with band energies (4 atoms, 256 k-points, bands at 4 k-points): 8 s on 4 vCPUs (AMD EPYC).", "Our DFT code, r²SCAN DFPT Γ-point phonons, permittivity and Born charges with their ground state (4 atoms, 196 k-points, 784-point k-mesh for the density and further k-points of its own for the field's response): 95 s on 4 vCPUs (AMD EPYC).", "pydefect, finite-size charge corrections, 9 runs: 2 to 3 s each on 4 vCPUs (AMD EPYC), summing to 25 s.", "Its runs, timed or not, include those on the perfect crystal, and any on an element, but not those behind its hull of competing phases."]}}